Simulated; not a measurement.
{"formula": "YBiTe", "space_group": "I4/mmm", "property": "electric field gradients and quadrupole couplings", "method": {"name": "r²SCAN+rVV10", "program": "dft", "known_error": "In our tests on 74 crystals, 83 quadrupole couplings of various elements lay typically 10% from the measured ones, and within 25% four times in five, though small ones can be far off."}, "notes": ["The gradients are for atoms at rest. Vzz is the tensor's principal value of largest size. A coupling is the size of eQVzz/h, for the isotope's tabulated quadrupole moment Q (Stone, IAEA, INDC(NDS)-0833, 2021, and for Bi arXiv:2503.19488). The gradients are calculated with harder PAW data than usual, which can change the gradients at elements other than Bi by about a tenth.", "Spin–orbit coupling is left out, which can move the gradients at and beside Bi and Te. In our tests it moved some heavy elements' by next to nothing, and Bi's in Bi₂Se₃ by over half."], "caution": "Some of these results are doubtful; see the notes after them.", "structure": {"cell": {"a": 4.354, "c": 18.766}, "sites": [["Y", "4e", 0, 0, 0.1435], ["Bi", "4c", 0, 0.5, 0], ["Te", "4e", 0, 0, 0.312]], "relaxed_in": "r²SCAN+rVV10", "starting_structure": "a calculated one from the Alexandria database"}, "values": {"sites": {"Y": {"Vzz_1e21_V_per_m2": -0.53, "asymmetry": 0.0}, "Bi": {"Vzz_1e21_V_per_m2": -87.6, "asymmetry": 0.24, "Vzz_axis": "along c", "isotope": "209Bi", "quadrupole_coupling_size_MHz": 894, "highest_NQR_line_MHz": 148}, "Te": {"Vzz_1e21_V_per_m2": -6.79, "asymmetry": 0.0}}}, "ground_state": {"method": "r²SCAN+rVV10", "program": "dft", "energy_above_hull_meV_per_atom": 11, "magnetic_order": "none"}, "notes_on_the_results": {"notes": ["By Löwdin's projections, Bi's p orbital along the axis of Vzz holds 1.42 electrons, and the two across it 0.98 each on average. These counts move charge from anions to cations, so they compare only between sites with like neighbours, and to about 0.03 electron. In our tests such counts followed large changes of a gradient, but not always those of about 10%.", "At Y and Te, a coarser mesh of k-points may change the gradient by up to a quarter, or by 0.04 × 10²¹ V/m² where it is small.", "The remaining notes are on the crystal's structure and ground state.", "The crystal lies 11 meV per atom above another structure of this formula, one from Alexandria in space group P4/nmm."]}, "run_times": {"this_property": ["r²SCAN+rVV10 single point with electric field gradients (6 atoms, 2,352 k-points, 800 eV cutoff): 16 s on 16 vCPUs (AMD EPYC).", "r²SCAN+rVV10 single point with electric field gradients (6 atoms, 1,125 k-points, 800 eV cutoff): 62 s on 4 vCPUs (AMD EPYC).", "r²SCAN+rVV10 single point (6 atoms, 512 k-points): 17 s on 4 vCPUs (AMD EPYC).", "Together these used 9.5 vCPU-minutes."]}}